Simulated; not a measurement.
{"formula": "Sr2Pd3Zn", "space_group": "P6_3/mmc", "property": "Bader charges", "method": {"name": "r²SCAN, with Bader's analysis of the density", "program": "our DFT code", "known_error": "In our tests on over 100 crystals, our DFT code's and VASP's mean charges of an element differed by 0.01 e in the median, and by about 0.3 e at most, in perchlorates, where our DFT code's match a calculation with all the electrons."}, "notes": ["A Bader charge is not an oxidation state: in a salt it's usually smaller, and in an alloy it also counts how the atoms share the space.", "Our own script averages the atoms' charges, and gives any maximum of the density on a bond between two like atoms of a non-metal or metalloid to those atoms.", "Electrons between the atoms, as in an electride, count as an atom's unless the density has a maximum there."], "structure": {"cell": {"a": 5.734, "c": 8.618}, "sites": [["Sr", "4f", "1/3", "2/3", 0.0621], ["Pd", "6h", 0.8355, 0.671, 0.25], ["Zn", "2a", 0, 0, 0]], "relaxed_in": "r²SCAN", "starting_structure": "a calculated one from the Alexandria database"}, "values": {"mean_charges_e": {"Sr": 1.28, "Pd": -0.86, "Zn": 0.01}, "mean_basin_volumes_Å3": {"Sr": 18.2, "Pd": 23.2, "Zn": 16.8}}, "ground_state": {"method": "r²SCAN", "program": "our DFT code", "energy_above_hull_meV_per_atom": 31, "magnetic_order": "none"}, "run_times": {"this_property": ["Our DFT code, r²SCAN single point with Bader charges (12 atoms, 486 k-points): 30 s on 4 vCPUs (AMD EPYC)."]}}